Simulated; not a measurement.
{"formula": "YZrIn2", "space_group": "Pmmm", "property": "magnetic ordering temperature, exchange couplings and magnons", "method": {"name": "r²SCAN linear response, with a classical Monte Carlo", "program": "The DFT code and UppASD 6.0.2"}, "notes": ["The spins are turned slightly, with all the electrons free to relax, and the energy is mapped on E = −Σ J e·e over pairs of unit vectors, so a positive J favours parallel spins.", "The model leaves out anisotropy, which can hold a collinear order against a small gain.", "The Curie–Weiss temperature is much rougher than an ordering temperature, and can have the wrong sign where couplings compete.", "A coupling's neighbours are the number of such pairs that an atom of its first site has, on average.", "The remaining notes are on the crystal's structure and ground state.", "r²SCAN can give a metal moments that are too large, or that the real one lacks, and can choose the wrong order."], "caution": "Some of these results are doubtful; see the notes after them.", "values": {"neel_temperature_K": null, "mean_field_temperature_K": null, "curie_weiss_temperature_K": 222, "model_keeps_the_order": false, "magnon_bandwidth_meV": null, "mean_spins_with_what_they_induce_μB": {"Y": 0.49, "Zr": 0.42}, "chief_couplings": [{"pair": "Y–Y", "distance_Å": 3.27, "neighbours": 2, "spins": "parallel", "J_meV": 30.4}, {"pair": "Y–Y", "distance_Å": 6.53, "neighbours": 2, "spins": "parallel", "J_meV": 4.7}, {"pair": "Y–Y", "distance_Å": 6.67, "neighbours": 2, "spins": "parallel", "J_meV": 3.5}, {"pair": "Zr–Zr", "distance_Å": 3.27, "neighbours": 2, "spins": "parallel", "J_meV": -3.3}, {"pair": "Y–Zr", "distance_Å": 3.33, "neighbours": 2, "spins": "parallel", "J_meV": 19.0}, {"pair": "Y–Zr", "distance_Å": 4.67, "neighbours": 4, "spins": "parallel", "J_meV": -3.4}, {"pair": "Y–Zr", "distance_Å": 6.42, "neighbours": 8, "spins": "opposed", "J_meV": -0.47}]}, "structure": {"cell": {"a": 3.265, "b": 4.415, "c": 6.668}, "sites": [["Y", "1a", 0, 0, 0], ["Zr", "1c", 0, 0, 0.5], ["In", "2t", 0.5, 0.5, 0.2671]], "relaxed_in": "r²SCAN", "starting_structure": "a calculated one from the Alexandria database"}, "ground_state": {"method": "r²SCAN", "program": "dft", "energy_above_hull_meV_per_atom": 43, "magnetic_order": "antiferromagnetic", "kind_of_order_is_decided_in_this_method": false}, "notes_on_the_results": {"notes": ["In this calculation it is a metal.", "All of one atom's couplings add up to: Y +95.1, Zr +13.7 meV. In such a sum each counts as positive where it favours this order. The model fades them out between 12 and 24 Å, and each sum is of the faded ones, though the chief couplings are given whole. In the model, parallel spins lie 1.1 meV per spin above this order, with the structure held.", "Cooled in UppASD, the model ends in a spiral or canted state, 2.1 meV per spin below this order. That gain is 7.1% of the cooled state's energy. In that state the Y–Y pairs at 3.27 Å that are parallel in this order have a mean cosine of +0.68, and the Y–Zr pairs at 4.67 Å that are parallel in this order have a mean cosine of +0.11.", "In a classical Monte Carlo (UppASD) the cooled state orders at 95 K, against 310 K in mean field. Since that state isn't the collinear order that was calculated, neither of its temperatures is given as a value. Couplings from small turns may not hold so far from the calculated order, so they suggest only that turning some spins would lower it. Moments this small change their size as they turn, which the model leaves out, so the temperatures may be wrong by a factor of two or more.", "The response is on a k-mesh of 512 points, with a smearing of 0.1 eV.", "A metal's distant couplings converge slowly. In our test on 142 metals of up to 16 atoms, by the force theorem, a k-mesh 1.5 times as fine, with the couplings faded out by 36 Å, changed the mean-field temperature by a median 1%. It changed those stiffnesses and magnon speeds that we would give as values by a median 3%, and one in ten by over 14%, and it reversed the order's stability against small turns in 9 of the metals.", "The remaining notes are on the crystal's structure and ground state.", "The magnetic order is undecided, since the lowest states are too close to rank with confidence."]}, "run_times": {"this_property": ["r²SCAN single point (8 atoms, 72 k-points, spin-polarised, light settings): 11 s on 4 vCPUs (Intel Xeon).", "r²SCAN single point with exchange couplings (8 atoms, 512 k-points, spin-polarised): 12 min on 16 vCPUs (Intel Xeon).", "UppASD, classical Heisenberg Monte Carlo temperature scan with the model's ground state (4 spins and 2,412 couplings per cell, supercells of some thousands of spins): 7.3 min on 4 vCPUs (AMD EPYC).", "Together these used 3.8 vCPU-hours."]}}